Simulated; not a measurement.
{"formula": "YNiGa3", "space_group": "Pnma", "property": "optical response and colour of a metal", "method": {"name": "r²SCAN", "program": "dft", "known_error": "In our tests on 21 metals, its reflectance near 633 nm missed the measured one by 4 percentage points in the median, but by 19 to 28 in copper, TiN and AuAl₂, and in an earlier test by 38 in VN."}, "notes": ["The spectrum is that of independent particles, without local fields or spin–orbit coupling. The free electrons' damping isn't calculated, but taken as 0.1 eV. The transitions between bands are smeared by 0.1 eV, and their lifetimes, which would smooth peaks and dips, are left out.", "A reflectance is a flat surface's at normal incidence, and the colour is that of its mirror reflection in daylight. They and ε are means over polarisations. The film is free-standing and has that mean ε, and the sunlight is AM1.5G. The sphere is far smaller than the wavelength, and a value for a range is a mean over photon energy. The dip is the lowest clear local minimum from 390 to 750 nm, and its place is only rough.", "The lowest plasmon is taken as the first energy at which ε₁ rises through zero with an ε₂ under 2, or under 5 if that zero is sharp. The strongest peak of energy loss can lie far higher. Over 8 eV ε₁ often grazes zero, so the plasmon can be many eV wide, and another zero could have counted. Its energy hasn't been tested against measurement."], "values": {"unscreened_plasma_energy_of_free_electrons_eV": 3.69, "least_unscreened_plasma_energy_over_polarisations_eV": 2.29, "polarisation_of_plasmon_and_onset": "along b", "lowest_plasmon_eV": 14.51, "interband_onset_eV": null, "reflectance_percent": {"450 nm": 53, "550 nm": 51, "633 nm": 52, "650 nm": 52}, "permittivity_at_633_nm": {"ε1": 2.5, "ε2": 21}, "dip_in_reflectance": {"wavelength_nm": 550, "reflectance_percent": 50}, "interband_ε2": {"0.5 eV": 61, "0.75 eV": 46, "1 eV": 31, "1.25 eV": 27, "1.5 eV": 23, "2 eV": 20, "3 eV": 18, "5 eV": 9.4}, "colour_CIELAB": {"L*": 77, "a*": 1, "b*": -2, "C*": 2}, "sunlight_absorbed_by_an_opaque_piece_percent": 43, "daylight_through_a_10_nm_film_percent": 22, "width_of_hyperbolic_range_eV": 0.0, "absorption_of_a_small_sphere_in_water_um2_per_um3": {"400 to 700 nm": 13, "700 to 1350 nm": 5.6}, "mean_interband_ε2_from_800_to_2500_nm": 36}, "structure": {"cell": {"a": 8.074, "b": 4.059, "c": 10.412}, "sites": [["Y", "4c", 0.1918, 0.25, 0.0153], ["Ni", "4c", 0.0977, 0.25, 0.3532], ["Ga", "4c", 0.0585, 0.25, 0.5853], ["Ga", "4c", 0.3606, 0.25, 0.7197], ["Ga", "4c", 0.3826, 0.25, 0.2987]], "relaxed_in": "r²SCAN", "starting_structure": "a calculated one from the Alexandria database"}, "ground_state": {"method": "r²SCAN", "program": "dft", "energy_above_hull_meV_per_atom": 15, "magnetic_order": "none"}, "notes_on_the_results": {"notes": ["The free electrons' plasma energy is 3.69 eV (3.0 along a, 5.2 along b and 2.3 along c). The plasmon is given for light polarised along b, where the crystal conducts best. That polarisation's ε₁ first rises through zero at 1.47 eV, but with an ε₂ of 16 that is too damped to count as a plasmon. The lowest zero that is sharp, or has little loss, is the plasmon at 14.51 eV.", "For light polarised along b, the ε₂ of the transitions between bands is already over 1 at 0.3 eV, the lowest energy that is looked at, so no onset is given. A clear window, in which it stays under 1 just above the plasmon, is looked for only where the plasmon lies under 5 eV.", "At 633 nm, by axis, ε is 3.2 + 23i along a, 5.2 + 18i along b and −1.0 + 21i along c. Depending on the polarisation, it reflects 54% along a, 48% along b and 56% along c, a contrast of 8 points.", "The absorption of a small sphere of it in water has no strong, clear peak between 0.5 and 5 eV, but rises to 57 μm² per μm³ by 5 eV. The sphere's plasmon needs ε₁ near −3.5 and a small ε₂.", "From 0.3 eV, the lowest energy that is looked at, to 1.47 eV, ε₁ is negative for one polarisation and positive for another, and that is the widest of several such stretches. But to count as hyperbolic it has to be larger in size than ε₂ in both, and no such range is 0.05 eV wide. Within that stretch it comes nearest at 0.64 eV, where ε is 17 + 52i along a, −56 + 43i along b and −8.5 + 75i along c."]}, "run_times": {"this_property": ["r²SCAN single point with independent-particle optics (20 atoms, 168 k-points, 84-point k-mesh for the optics, 281 bands, k·p interpolation between the k-points): 56 s on 16 vCPUs (AMD EPYC)."]}}